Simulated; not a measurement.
{"formula": "Cs2YbFe(CN)6", "space_group": "Fm-3m", "property": "refractive index and optical absorption", "method": {"name": "r²SCAN with spin–orbit coupling, by independent particles, with the shift that would give HSE06's gap without the coupling, and without excitons, local fields or phonons", "program": "dft", "known_error": "We have no test on compounds of ytterbium, and in our tests on 54 other crystals with direct gaps over 1.2 eV, it missed the refractive index measured below the gap by 3% on average."}, "notes": ["Each transition is smeared by 0.1 eV, which limits how well an onset is placed.", "HSE06 puts ytterbium's filled 4f levels too high, so a gap that starts from them is too narrow, and far too narrow with the coupling.", "The remaining notes are on the crystal's structure and ground state.", "r²SCAN binds trivalent Yb too weakly, by about 0.6 eV for each Yb atom beyond its usual error, and divalent YbCl₂ by 0.4, in our tests against measurement.", "r²SCAN puts ytterbium's filled 4f states too high, so the real gap may be much wider than r²SCAN's.", "With spin–orbit coupling a gap in r²SCAN is usually too narrow, so it needn't be nearer the real one than the gap without."], "caution": "Some of these results are doubtful; see the notes after them.", "values": {"refractive_index_at_long_wavelengths": 1.83, "electronic_permittivity": 3.36, "refractive_index_at_589_nm": 2.17, "abbe_number": null, "onset_of_direct_absorption_at_1_per_μm_eV": 2.17, "onset_above_band_gap_eV": 0.02, "onset_of_direct_absorption_at_10_per_μm_eV": 2.29, "direct_absorption_at_589_nm_per_μm": 0, "efficiency_of_an_ideal_solar_cell_0.5_μm_thick_by_direct_absorption_percent": 18.5}, "structure": {"cell": {"a": 10.825}, "sites": [["Cs", "8c", 0.25, 0.25, 0.25], ["Yb", "4a", 0, 0, 0], ["Fe", "4b", 0.5, 0.5, 0.5], ["C", "24e", 0.327, 0, 0], ["N", "24e", 0.2188, 0, 0]], "relaxed_in": "r²SCAN", "starting_structure": "a calculated one from the Open Quantum Materials Database"}, "ground_state": {"method": "r²SCAN", "program": "dft", "energy_above_hull_meV_per_atom": 0, "magnetic_order": "none"}, "notes_on_the_results": {"notes": ["The shift to HSE06's gap, of 1.60 eV, is probably set by d or f levels. It would then be false for the other transitions, and this spectrum far from the real one.", "Every transition is moved up by 1.60 eV, which without the coupling would make the least direct gap 2.60 eV, as in HSE06. The coupling narrows r²SCAN's least direct gap by 0.43 eV, to 0.56 eV, which the shift makes 2.17 eV. It narrows r²SCAN's band gap by 0.42 eV, and the same change turns the 2.57 eV in HSE06 into 2.15 eV.", "Up to 9 eV, the mean ε₂, smoothed by 0.1 eV, has peaks of 2.7 at 2.4 eV, 1.3 at 3.8 eV, 4.9 at 6.3 eV and 2.3 at 7.8 eV.", "The index doesn't rise from 656 nm to 486, where it is 2.00 and 1.41, so it has no Abbe number.", "Sunlight (AM1.5G) offers 11.6 mA/cm² above the band gap of 2.15 eV, of which a film 500 nm thick on a mirror, with no reflection at its front, absorbs 10.9. With only the radiative loss of a perfect absorber with that gap, a film's efficiency would be 18.5%. That is as uncertain as the absorption near the edge.", "Without the coupling, by the same functional and shift, absorption would reach 1 per μm at 2.60 eV, which is 0.03 eV above its band gap of 2.57 eV; the index at 589 nm would be 1.94; a film's efficiency would be 10.5%.", "The shift exceeds the unshifted direct gap with the coupling, so the strength of the absorption near the edge is uncertain. r²SCAN misplaces the f levels of Yb, so the transitions from or to them are unreliable.", "If this gap lies between the filled and the empty d levels of Fe, HSE06 may overstate it, since in pyrite it sets such levels over 1 eV farther apart than GW does (Zhang and Jiang, 2021, Front. Chem. 9, 747972). The onsets would then be too high, and the index too low.", "HSE06's own gap with the coupling is 1.97 eV, where this spectrum takes 2.15."]}, "run_times": {"this_property": ["r²SCAN single point (16 atoms, 3×3×3 k-mesh): 10 s on 4 vCPUs (Intel Xeon).", "HSE06 single point (16 atoms, 4×4×4 k-mesh): 38 s on 16 vCPUs (Intel Xeon).", "r²SCAN+SOC single point with band energies (16 atoms, 4×4×4 k-mesh, with a search for the band edges over many further k-points): 11 s on 16 vCPUs (Intel Xeon).", "r²SCAN+SOC single point with independent-particle optics (16 atoms, 5×5×5 k-mesh, 25×25×25 k-mesh for the optics, 144 empty bands): 91 min on 32 vCPUs (Intel Xeon).", "r²SCAN single point with independent-particle optics (16 atoms, 5×5×5 k-mesh, 25×25×25 k-mesh for the optics, 128 bands): 58 s on 16 vCPUs (AMD EPYC).", "r²SCAN single point with independent-particle optics (16 atoms, 5×5×5 k-mesh, 128 bands, k·p interpolation between the k-points): 48 s on 4 vCPUs (Intel Xeon).", "Together these used 49 vCPU-hours."]}}